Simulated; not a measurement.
{"formula": "Cs5PaS5", "space_group": "C2", "property": "refractive index and optical absorption", "method": {"name": "r²SCAN+rVV10 by independent particles, moved to HSE06's gap, without excitons, local fields, phonons or spin–orbit coupling", "program": "dft", "known_error": "In our tests on 54 crystals with direct gaps over 1.2 eV, it missed the refractive index measured below the gap by 3% on average, while Abbe numbers were about a quarter too high, and absorption near the edge was often only half the measured."}, "notes": ["If p, d or f levels of Pa form a band edge, spin–orbit coupling mixes them, which can brighten a weak or forbidden transition, though not one that parity forbids, and can shrink the spread between polarisations. r²SCAN+rVV10 misplaces the f levels of Pa, so the transitions from or to them are unreliable.", "The onsets share the error of HSE06's gap. In our three tests on gaps that end in an empty f level, HSE06 without spin–orbit coupling lay 0 to 1.1 eV above the measured optical gap.", "Coordinates of k are in the reciprocal axes of the conventional cell.", "The remaining notes are on the crystal's structure and ground state.", "Few compounds of Pa have been made, so a missing competing phase is likelier than usual.", "The gap in r²SCAN+rVV10 is typically 20 to 30% too narrow, by our tests.", "With spin–orbit coupling a gap in r²SCAN+rVV10 is usually too narrow, so it needn't be nearer the real one than the gap without."], "caution": "Some of these results are doubtful; see the notes after them.", "values": {"refractive_index_at_long_wavelengths": 1.97, "electronic_permittivity": 3.88, "refractive_index_at_589_nm": 2.06, "refractive_index_at_589_nm_by_polarisation": {"along b": 2.01, "at 33° from a": 2.08, "at 53° from c": 2.1}, "birefringence_at_long_wavelengths": 0.069, "birefringence_at_589_nm": 0.084, "abbe_number": 13, "onset_of_direct_absorption_at_1_per_μm_eV": 3.25, "onset_above_band_gap_eV": 0.11, "onset_of_direct_absorption_at_10_per_μm_eV": 3.62, "direct_absorption_at_589_nm_per_μm": 0, "efficiency_of_an_ideal_solar_cell_0.5_μm_thick_by_direct_absorption_percent": 2.5}, "structure": {"cell": {"a": 15.334, "b": 6.575, "c": 8.933, "beta": 110.38}, "sites": [["Cs", "2a", 0, 0, 0], ["Cs", "4c", 0.168, 0.6192, 0.3171], ["Cs", "4c", 0.2014, 0.6504, 0.8081], ["Pa", "2b", 0, 0.183, 0.5], ["S", "2b", 0, 0.5745, 0.5], ["S", "4c", 0.129, 0.1212, 0.3757], ["S", "4c", 0.1292, 0.1536, 0.7861]], "relaxed_in": "r²SCAN+rVV10", "starting_structure": "a guess, made by putting other elements into another crystal's structure, and relaxing or resizing it with learned potentials"}, "ground_state": {"method": "r²SCAN+rVV10", "program": "dft", "energy_above_hull_meV_per_atom": 5, "magnetic_order": "none"}, "notes_on_the_results": {"notes": ["Every transition is moved up by 0.96 eV, which makes the least direct gap 3.18 eV, as in HSE06. The band gap in HSE06 is 3.14 eV, and without phonons nothing is absorbed between the two.", "The transition across r²SCAN+rVV10's least direct gap, at the zone-boundary point k = (0.5, 0.5, −0.5), is weak: its Kane energy 2|p|²/m is 0.01 eV, as a mean over polarisations. That is summed over the 2 transitions within about 0.03 eV of the lowest. The first transition at that point whose mean Kane energy is 1 eV or more lies 2.59 eV higher.", "Some polarisation reaches 1 per μm at 3.23 eV, and at 3.42 eV all of them do, a spread of 0.19 eV. The first polarisation lies at 24° from a and the last along b, 90° apart.", "Up to 10 eV, the mean ε₂, smoothed by 0.1 eV, has peaks of 3.2 at 3.9 eV, 4.7 at 5.8 eV and 3.6 at 8.1 eV.", "Sunlight (AM1.5G) offers 1.2 mA/cm² above the band gap of 3.14 eV, of which a film 500 nm thick on a mirror, with no reflection at its front, absorbs 1.0. With only the radiative loss of a perfect absorber with that gap, a film's efficiency would be 2.5%.", "Spin–orbit coupling, which is left out, narrows the least direct gap by 0.24 eV, and may move the onsets by as much.", "The remaining notes are on the crystal's structure and ground state.", "The crystal's relaxation moved far from the starting structure."]}, "run_times": {"this_property": ["HSE06 single point with band energies (11 atoms, 30 k-points, bands at 5 k-points): 2.4 min on 16 vCPUs (AMD EPYC).", "r²SCAN+rVV10 single point with independent-particle optics (11 atoms, 50 k-points, 127 bands, k·p interpolation between the k-points): 51 s on 4 vCPUs (AMD EPYC).", "r²SCAN+rVV10 single point with independent-particle optics (11 atoms, 50 k-points, 1 k-point for the optics, 36 empty bands): 2.2 min on 4 vCPUs (Intel Xeon).", "Together these used 51 vCPU-minutes."]}}